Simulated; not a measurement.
{"formula": "Ba3Pa2PuAs6", "space_group": "C2/m", "property": "plasma frequency and Fermi velocity", "method": {"name": "r²SCAN+rVV10", "program": "The DFT code and BoltzTraP2 26.3.1", "known_error": "In our tests on 28 metals, its plasma frequencies missed the measured ones by 13% in the median and were mostly too high, most of all in the magnets Fe and FeSn, at 1.7 and 2.6 times the measured."}, "notes": ["BoltzTraP2 interpolated the bands from 464 irreducible k-points. The sums over the Fermi surface are at 300 K, without spin–orbit coupling. The plasma frequency is Drude's, unscreened. All electrons are taken to have one mean free path λ, which isn't calculated. Correlations that make electrons heavier are left out.", "In reality an actinide's 5f bands are much changed by spin–orbit coupling and by correlation, which are left out, so these figures are only a rough guide wherever those bands reach the Fermi level.", "These are the figures of the magnetic order that is given, and can change much with that order.", "The remaining notes are on the crystal's structure and ground state.", "Few compounds of Pa have been made, so a missing competing phase is likelier than usual.", "A partly filled 5f shell has several states in r²SCAN, and a calculation can end in one that is up to 0.1 eV per atom above the lowest, with another gap and another ranking of the magnetic orders. In our tests, r²SCAN's volumes for metals with moments on plutonium ran from 6% too small to 10% too large.", "The ground state's moments on plutonium are the spins alone, without the orbital moments that spin–orbit coupling brings. The real moments on plutonium, and their order, may be quite different, and in many such metals they vanish.", "DFT can miss strong correlation in the 5f bands of protactinium and plutonium, so the real states at the Fermi level may be quite different.", "r²SCAN+rVV10 can give a metal moments that are too large, or that the real one lacks, and can choose the wrong order."], "caution": "The crystal's structure or ground state is in some doubt; see the notes after the results.", "structure": {"cell": {"a": 7.471, "b": 12.942, "c": 7.833, "beta": 108.54}, "sites": [["Ba", "2a", 0, 0, 0], ["Ba", "4g", 0, 0.3363, 0], ["Pa", "4h", 0, 0.1671, 0.5], ["Pu", "2d", 0, 0.5, 0.5], ["As", "4i", 0.2227, 0, 0.7042], ["As", "8j", 0.241, 0.3276, 0.7057]], "relaxed_in": "r²SCAN+rVV10", "starting_structure": "a calculated one from the Alexandria database"}, "values": {"plasma_frequency_eV": 1.36, "rms_fermi_velocity_1e5_m_per_s": 1.72, "resistivity_times_mean_free_path_1e-16_ohm_m2": 54.5, "lowest_plasma_frequency_eV": 1.32, "highest_plasma_frequency_eV": 1.41, "resistivity_times_mean_free_path_along_best_axis_1e-16_ohm_m2": 51.0, "resistivity_times_mean_free_path_along_worst_axis_1e-16_ohm_m2": 58.0, "spin_polarisation_of_current_percent": 2}, "ground_state": {"method": "r²SCAN+rVV10", "program": "dft", "energy_above_hull_meV_per_atom": 3, "magnetic_order": "ferromagnetic", "kind_of_order_is_decided_in_this_method": false}, "notes_on_the_results": {"notes": ["The plasma frequency is 1.41 eV at 13° from [10−1], 1.34 at 16° from [101] and 1.32 along b, with a root mean square of 1.36.", "The resistivity times λ is 51.0 × 10⁻¹⁶ Ω m² at 18° from c, 54.9 at 18° from the normal to the bc plane and 58.0 along b, with a harmonic mean of 54.5.", "The mean plasma frequency is 0.97 eV for the majority spin and 0.95 eV for the minority spin, which add in squares. In these sums the two spins have 0.59 and 0.12 states per eV and atom, with root-mean-square velocities of 1.35 and 2.94 × 10⁵ m/s. With one relaxation time, the current's spin polarisation is 2%, in favour of the majority spin.", "The remaining notes are on the crystal's structure and ground state.", "The magnetic order is undecided, since the lowest states are too close to rank with confidence."]}, "run_times": {"this_property": ["r²SCAN+rVV10 single point with band energies, 5 runs (12 atoms, 320 k-points, spin-polarised): from 4.4 min (bands at 320 k-points) to 12 min (bands at 464 k-points) on 16 vCPUs, summing to 40 min.", "BoltzTraP2, band interpolation and Boltzmann transport, 3 runs (12 atoms, 15 bands): from 4 s (75 irreducible k-points) to 5 s (464 irreducible k-points) on 4 vCPUs (AMD EPYC), summing to 13 s.", "Together these used 11 vCPU-hours."]}}